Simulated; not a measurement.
{"material": "amorphous In₅₁Sn₃₆Ga₁₃ oxide", "family": "amorphous oxide semiconductors", "design": {"base": "In", "second": "Ga", "second_percent": 13, "third": "Sn", "third_percent": 36, "fourth": null, "fourth_percent": 0}, "nominal_atomic_percent": {"Ga": 4.85, "In": 19.03, "O": 62.69, "Sn": 13.43}, "method": "One cell of this glass, which learned potentials quenched from the melt and DFT then relaxed. One cell's values scatter about the glass's. Springs kept the hot anions from pairing. So fast a quench leaves more disorder than a real glass has, and the composition may really crystallise or unmix. VASP then calculated the cells in r²SCAN+rVV10 at one k-point, without spin. A cell counts as relaxed if no force is over 0.15 eV/Å. A learned potential proposes how the ions follow a strain or a field, and directions in which it slides are pinned. That can leave one cell's modulus a fifth too high. The moduli are Voigt's averages, an upper bound. Neighbours are counted within 1.32 times the cation's usual distance to its three nearest anions, and their means are over the cations. The mean bond length averages each kind of bond's median. The formation energy is from the elements' crystals and molecules, whose runs had their own cutoff and k-meshes, with no correction. The electrons' responses are plain r²SCAN's. ε∞ is from our DFT code, by perturbation theory on a 3×3×3 mesh, with the cells as VASP had relaxed them. The ions' part of κ is VASP's, with Born charges from a finite field at one k-point. The spectrum is VASP's, of independent electrons on a 3×3×3 mesh, with the empty bands raised by HSE06's shift. Tauc's line is fitted where α is 30,000 to 200,000 per cm, and no gap is given where it ends well below the cells' lowest transitions. The index is at 633 nm, from our DFT code's ε∞, with that spectrum's dispersion.", "check_against_measurements": {"summary": "Against measurements on dense films and bulk glasses of oxides and oxynitrides, this method's mean error, and its root-mean-square error in a change, were: density 1% low and 5% (45 cases); Young's modulus 18% low and 21% (29 cases); index 1% high and 3% (34 cases); dielectric constant κ 3% low and 37% (76 cases); Tauc gap 13% low and 23% (31 cases, and 1 with no value). Over amorphous materials of all sorts, they were 1% high and 2% for 50 bond lengths, and 1% high and 13% for 53 coordination numbers. No formation energy or thermal conductivity was compared. Those cases had ε∞ from VASP's finite field at one k-point, so the index and κ with our DFT code's ε∞ haven't been compared with measurements.", "properties": {"density": {"bar": "met", "least_change_taken_as_resolved": "12%"}, "Young's modulus": {"bar": "missed, with an error in a change of 21% (23% among films), against a bar of 11% and 64% for predicting no change", "least_change_taken_as_resolved": "26%"}, "refractive index": {"bar": "missed, with an error in a change of 4.1% among films, against a bar of 3.5% and 19% for predicting no change", "least_change_taken_as_resolved": "7%"}, "dielectric constant κ": {"bar": "missed, with an error in a change of 37% (45% among films), against a bar of 15% and 90% for predicting no change", "least_change_taken_as_resolved": "57%"}, "mean bond length": {"bar": "missed, with an error in a change of 2.7% among films, against a bar of 2% and 22% for predicting no change", "least_change_taken_as_resolved": "4%"}, "mean coordination number": {"bar": "missed, with an error in a change of 13% (15% among films), against a bar of 10% and 69% for predicting no change", "least_change_taken_as_resolved": "17%"}}}, "atoms_in_the_cell": {"Ga": 5, "In": 19, "O": 62, "Sn": 13}, "density_g_per_cm3": 6.483, "youngs_modulus_gpa": 109.575, "mean_coordination": 5.622, "mean_bond_length_angstrom": 2.095, "formation_energy_ev_per_atom": -1.797, "static_dielectric_constant": 15.44, "refractive_index": 2.116, "bulk_modulus_gpa": 122.162, "shear_modulus_gpa": 40.568, "electronic_dielectric_constant": 4.244, "hse06_gap_between_levels_at_gamma_ev": 2.347, "failures": [], "structure_from_the_learned_potential": {"cubic_cell_side_angstrom": 10.921, "positions_angstrom": {"Ga": [[10.741, 4.322, 4.138], [2.074, 10.542, 2.753], [4.583, 2.911, 7.685], [10.38, 6.935, 9.094], [2.943, 6.062, 0.73]], "In": [[6.013, 5.689, 6.43], [8.069, 6.872, 3.876], [8.012, 10.802, 0.4], [2.32, 2.507, 4.732], [10.791, 4.637, 0.945], [3.078, 3.113, 10.647], [7.464, 2.56, 5.507], [7.755, 4.406, 1.205], [8.619, 8.958, 6.349], [6.739, 10.327, 3.275], [1.068, 8.636, 6.788], [2.331, 0.658, 8.311], [4.91, 5.019, 3.556], [4.538, 10.651, 0.317], [9.773, 9.799, 3.648], [1.184, 7.283, 3.222], [10.145, 1.113, 6.259], [4.166, 8.795, 7.987], [8.12, 3.27, 8.881]], "O": [[5.682, 7.293, 8.291], [0.666, 0.003, 9.512], [6.382, 2.239, 7.829], [5.289, 10.461, 7.215], [3.839, 1.946, 9.06], [9.625, 3.462, 10.482], [2.468, 10.499, 0.979], [7.76, 9.442, 8.057], [5.962, 6.837, 3.454], [6.401, 7.045, 10.847], [0.763, 2.831, 3.321], [2.908, 7.655, 10.867], [4.045, 1.744, 0.949], [2.521, 8.863, 3.415], [1.359, 7.109, 5.31], [6.454, 0.81, 1.606], [3.898, 1.997, 6.208], [1.251, 1.735, 6.663], [1.842, 4.591, 0.487], [8.342, 9.427, 1.947], [8.879, 8.864, 10.438], [4.23, 4.93, 10.884], [9.878, 0.947, 0.925], [10.472, 10.005, 5.854], [0.405, 0.17, 3.28], [2.703, 4.297, 7.701], [3.394, 6.424, 2.548], [5.222, 4.638, 8.026], [10.037, 7.801, 3.285], [0.651, 8.322, 8.986], [1.198, 4.265, 5.584], [1.277, 2.599, 9.52], [7.609, 6.918, 6.031], [2.738, 7.394, 7.554], [8.331, 1.109, 9.565], [6.123, 3.802, 2.254], [8.597, 0.647, 3.599], [8.01, 4.247, 7.072], [10.1, 7.618, 6.977], [3.144, 0.675, 3.882], [8.389, 6.271, 1.878], [6.924, 4.225, 10.26], [9.446, 5.452, 4.825], [10.843, 5.312, 7.971], [3.292, 9.979, 9.496], [8.531, 6.574, 8.73], [7.923, 9.006, 4.457], [5.093, 9.384, 4.627], [4.187, 5.939, 5.392], [0.506, 5.436, 2.777], [5.22, 9.418, 1.903], [9.384, 3.629, 2.29], [2.719, 10.125, 6.727], [10.029, 2.403, 8.019], [6.267, 10.226, 9.988], [8.067, 0.71, 6.49], [3.751, 3.316, 3.411], [9.604, 2.67, 4.927], [5.86, 1.162, 4.326], [6.263, 4.148, 5.026], [0.444, 8.652, 1.265], [10.36, 6.427, 10.88]], "Sn": [[1.594, 9.164, 10.585], [7.317, 8.102, 9.446], [0.852, 3.517, 7.706], [10.432, 1.6, 10.004], [10.033, 1.777, 2.832], [4.423, 8.134, 3.162], [4.313, 0.104, 5.489], [6.898, 0.326, 8.188], [9.201, 5.814, 6.779], [2.473, 5.82, 6.354], [9.495, 7.851, 1.176], [5.601, 5.646, 9.71], [5.148, 2.091, 2.58]]}}, "structure_relaxed_by_dft": {"cubic_cell_side_angstrom": 10.907, "positions_angstrom": {"Ga": [[10.724, 4.321, 4.131], [2.071, 10.534, 2.749], [4.581, 2.906, 7.678], [10.363, 6.924, 9.085], [2.936, 6.052, 0.729]], "In": [[6.004, 5.682, 6.415], [8.055, 6.862, 3.87], [8.006, 10.79, 0.406], [2.313, 2.506, 4.722], [10.778, 4.616, 0.947], [3.08, 3.107, 10.625], [7.462, 2.554, 5.479], [7.74, 4.404, 1.196], [8.61, 8.948, 6.342], [6.726, 10.311, 3.274], [1.069, 8.619, 6.782], [2.331, 0.653, 8.295], [4.905, 5.011, 3.541], [4.529, 10.646, 0.304], [9.759, 9.787, 3.642], [1.188, 7.272, 3.222], [10.14, 1.107, 6.251], [4.164, 8.784, 7.972], [8.099, 3.267, 8.868]], "O": [[5.68, 7.295, 8.278], [0.652, 10.905, 9.483], [6.378, 2.232, 7.84], [5.289, 10.45, 7.206], [3.842, 1.926, 9.057], [9.602, 3.456, 10.466], [2.462, 10.499, 0.97], [7.768, 9.431, 8.055], [5.953, 6.833, 3.453], [6.382, 7.047, 10.85], [0.774, 2.832, 3.291], [2.908, 7.661, 10.861], [4.033, 1.741, 0.95], [2.518, 8.853, 3.418], [1.356, 7.091, 5.306], [6.448, 0.809, 1.597], [3.894, 1.996, 6.196], [1.255, 1.729, 6.65], [1.835, 4.581, 0.472], [8.326, 9.408, 1.945], [8.881, 8.848, 10.423], [4.228, 4.923, 10.867], [9.879, 0.955, 0.928], [10.468, 9.987, 5.843], [0.401, 0.179, 3.286], [2.705, 4.276, 7.699], [3.385, 6.41, 2.55], [5.219, 4.637, 8.012], [10.026, 7.784, 3.286], [0.662, 8.313, 8.971], [1.188, 4.258, 5.585], [1.271, 2.592, 9.515], [7.593, 6.92, 6.028], [2.746, 7.371, 7.55], [8.329, 1.094, 9.554], [6.105, 3.792, 2.233], [8.573, 0.659, 3.587], [8.0, 4.231, 7.055], [10.086, 7.604, 6.979], [3.153, 0.678, 3.872], [8.361, 6.268, 1.868], [6.909, 4.23, 10.238], [9.423, 5.446, 4.823], [10.825, 5.297, 7.966], [3.292, 9.967, 9.477], [8.502, 6.557, 8.734], [7.91, 8.999, 4.451], [5.082, 9.362, 4.63], [4.175, 5.925, 5.378], [0.505, 5.432, 2.767], [5.195, 9.416, 1.901], [9.353, 3.623, 2.292], [2.716, 10.109, 6.702], [10.01, 2.397, 8.005], [6.261, 10.198, 9.975], [8.058, 0.708, 6.478], [3.742, 3.312, 3.415], [9.605, 2.664, 4.916], [5.857, 1.162, 4.329], [6.268, 4.149, 5.002], [0.437, 8.665, 1.266], [10.361, 6.413, 10.876]], "Sn": [[1.586, 9.164, 10.568], [7.302, 8.1, 9.447], [0.848, 3.507, 7.698], [10.41, 1.595, 9.983], [10.022, 1.782, 2.83], [4.414, 8.12, 3.157], [4.307, 0.103, 5.484], [6.895, 0.323, 8.176], [9.177, 5.806, 6.774], [2.471, 5.804, 6.353], [9.489, 7.833, 1.18], [5.592, 5.652, 9.695], [5.133, 2.083, 2.58]]}}, "run_times": ["r²SCAN response to a field in our DFT code, 4 runs (99 to 102 atoms): 28 to 36 s each on one H100."]}